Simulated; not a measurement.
{"formula": "BaTi4(PO4)6", "space_group": "R-3", "property": "elastic stiffness", "method": {"name": "r²SCAN, from the stresses under strains of about 1% with the atoms relaxed, at 0 K", "program": "dft", "known_error": "In our tests of r²SCAN on semiconductors and insulators without moments, the bulk modulus was typically 6% from the measured one (167 crystals), and the shear modulus 4%, mostly too high (57)."}, "notes": ["The constants are the independent ones, in Voigt's notation, with x along a and y in the plane of a and b.", "The first three moduli are a polycrystal's, as Hill's means of Reuss's and Voigt's bounds, and they give the sound speeds and the Debye temperature. The hydrostatic bulk modulus is a single crystal's, in the limit of zero pressure. The minimum conductivity is Cahill's estimate of what vibrations alone would carry in the same solid fully disordered, at high temperature, and isn't the crystal's.", "An elastically stable crystal can still have unstable vibrations.", "The remaining notes are on the crystal's structure and ground state.", "In a wide-gap oxide of Ti, V, Nb, Ta, Mo or W, the gap in r²SCAN is typically 0 to 15% below the measured edge of absorption, by our tests."], "values": {"bulk_modulus_GPa": 69.6, "shear_modulus_GPa": 56.6, "young_modulus_GPa": 134, "poisson_ratio": 0.18, "elastically_stable": true, "elastic_constants_GPa": {"C11": 118, "C12": 9.5, "C13": 58.4, "C33": 192, "C44": 70.6, "C14": -10.3, "C15": -1.9}, "density_g_per_cm3": 3.23, "hydrostatic_bulk_modulus_GPa": 63.6, "bulk_modulus_bounds_GPa": [63.6, 75.7], "shear_modulus_bounds_GPa": [54.0, 59.2], "universal_anisotropy_index": 0.68, "bulk_over_shear_modulus": 1.23, "young_moduli_along_x_y_z_GPa": [98.4, 98.4, 139], "linear_compressibilities_along_x_y_z_per_TPa": [7.56, 7.56, 0.61], "longitudinal_sound_speed_km_per_s": 6.71, "transverse_sound_speed_km_per_s": 4.19, "mean_sound_speed_km_per_s": 4.61, "debye_temperature_K": 581, "minimum_lattice_thermal_conductivity_W_per_m_K": 1.5}, "structure": {"cell": {"a": 8.296, "c": 23.272}, "sites": [["Ba", "3a", 0, 0, 0], ["Ti", "6c", 0, 0, 0.151], ["Ti", "6c", 0, 0, 0.3521], ["P", "18f", 0.0002, 0.283, 0.7488], ["O", "18f", 0.0091, 0.1893, 0.0954], ["O", "18f", 0.0324, 0.8304, 0.1961], ["O", "18f", 0.0668, 0.2156, 0.3971], ["O", "18f", 0.0797, 0.2203, 0.6997]], "relaxed_in": "r²SCAN", "starting_structure": "a calculated one from the Materials Cloud three-dimensional crystals database, as copied in the data set Massive Atomic Diversity"}, "ground_state": {"method": "r²SCAN", "program": "dft", "energy_above_hull_meV_per_atom": 0, "magnetic_order": "none"}, "run_times": {"this_property": ["r²SCAN relaxation in a fixed cell for the elastic constants, 5 runs (35 atoms, 50 k-points): from 10 s (2 steps) to 46 s (6 steps) on 16 vCPUs (AMD EPYC), summing to 2.9 min."]}}